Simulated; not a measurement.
{"formula": "KBr", "space_group": "Fm-3m", "property": "sound speeds, the Debye temperature, and rough estimates of the thermal conductivity", "method": {"name": "Christoffel's equation for sound, starting from the crystal as relaxed in r²SCAN+D3", "program": "dft", "run_in": "r²SCAN+D3", "by_quantity": ["Debye temperature, longitudinal speed of sound, transverse speed of sound: r²SCAN+D3, from the elastic constants"], "in_general": "The elastic constants, from strained cells in the ground state's own method, give the speeds and the Debye temperature. Cahill's model gives the conductivity of a glass, and Slack's formula a rough one for the crystal, with no scattering calculated and the anharmonicity guessed from Poisson's ratio. In our test on 51 measured crystals, with r²SCAN's elastic constants, Slack's was typically off by a factor of 2.6, either way. The ground state's own program gives the stresses. Our own scripts fit the elastic constants to them, and apply the published formulas."}, "structure": {"cell": {"a": 6.547}, "sites": [["K", "4a", 0, 0, 0], ["Br", "4b", 0.5, 0.5, 0.5]], "relaxed_in": "r²SCAN+D3", "starting_structure": "a measured one from the Crystallography Open Database"}, "values": {"longitudinal_sound_speed_of_a_polycrystal_in_km/s": 3.24, "shear_sound_speed_of_a_polycrystal_in_km/s": 1.8, "Debye_mean_of_the_sound_speeds_in_km/s": 1.91, "highest_sound_speed_in_any_direction_in_km/s": 3.94, "lowest_sound_speed_in_any_direction_in_km/s": 1.35, "acoustic_impedance_of_a_polycrystal_in_MRayl": 9.1, "Debye_temperature_from_the_elastic_constants_in_K": 174, "least_lattice_thermal_conductivity_at_300_K_by_Cahill's_model_in_W/(m_K)": 0.35, "lattice_thermal_conductivity_at_300_K_by_Slack's_formula_in_W/(m_K)": 2.6}, "notes_on_the_results": {"notes": ["Sound, from the elastic constants by the DFT code's r²SCAN+D3: in a polycrystal 3.24 km/s lengthwise and 1.80 in shear, from a bulk modulus of 17.3 GPa, a shear modulus of 9.2 GPa and a density of 2.82 g/cm³. Its acoustic impedance is 9.1 MRayl.", "The three waves' speeds in km/s are 3.94, 1.35 and 1.35 along a. Over all directions they range from 1.35 to 3.94.", "Debye temperature: 174 K, from a mean speed of 1.91 km/s, which is over the single crystal's directions and weights the slowest waves most.", "Cahill's model gives 0.35 W/(m K) at 300 K for the conductivity that its lattice would have as a glass, which is roughly the least that it could have.", "Slack's formula gives 2.6 W/(m K) at 300 K, for 2 atoms in the primitive cell and a Grüneisen parameter of 1.63, which is only guessed from Poisson's ratio, 0.28. No scattering of phonons was calculated."]}, "run_times": {"this_calculation": ["r²SCAN+D3 relaxation in a fixed cell for the elastic constants, 2 runs (2 atoms, 7×7×7 k-mesh, 1 step): 3 s each on 4 vCPUs (Intel Xeon)."]}}